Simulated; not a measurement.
{"film": "amorphous In–Ga–Zn oxide (In:Ga:Zn = 1:1:2)", "defect": "one H in an oxygen vacancy", "method": "Plane-wave PAW DFT in VASP 6.6.1, with the potentials In_d, Ga_d_GW, Zn, O and H, at 450 eV, in a periodic amorphous cell of about 72 metal atoms, made self-consistent at the one k-point (¼, ¼, ¼). Each run begins with a rough one in PBEsol, which in a charged cell gives a BRMIX warning, as it starts from neutral atoms. Every run is a single point at a structure that r²SCAN relaxed in our DFT code, in a cell that a learned potential had quenched. A defect's structure is a minimum from a search about one site. It needn't be the lowest there, nor its charge the stable one. The cell has one defect for about 100 O, and a uniform background cancels any charge. Its O are matched to the perfect film's by the least movement, which also names any vacant site, and a distance from the defect is from the nearest of that site and its H. r²SCAN and LAK are meta-GGAs, and HSE06 is a screened hybrid. A quadrupole coupling, as NMR sees it, is C_Q = eQV_zz/h, where V_zz is the largest principal value in size of the electric field gradient at the nucleus, with the atoms at rest and no spin. η is that tensor's asymmetry, from 0 to 1, and near 1 the sign of C_Q means little. Q is 2.85783 for ²H, −25.58 for ¹⁷O, 772 for ¹¹⁵In, 107 for ⁷¹Ga and 122 for ⁶⁷Zn, in mb (Pyykkö, Mol. Phys. 116, 1328, 2018), the last good to 8%. The cores are frozen, so their polarisation is left out. The atoms described are any H, any hydroxyl's O, the nearest metal to any H on metal and, where electrons are trapped, the nearby metal or pair of metals whose spheres gain most s electrons in r²SCAN. Beside an H, those must also match the metals that hold the electrons in our DFT code. If that leaves no O or no metal, the most changed one is added, which is that within 4 Å whose 1s level the defect moves most, up or down. In, Ga and Zn count as bonded to O within 2.65, 2.35 and 2.5 Å, and to H within 2.45, 2.2 and 2.25, and H to O within 1.3.", "film's_making": "The film is modelled by 8 cubic, periodic and stoichiometric cells of 162 atoms, with no surface and no hydrogen of their own. A learned potential cooled each from a melt, at 30 K/ps from 1,900 to 700 K, at no pressure. Most compositions were cooled more slowly, but those like this one then tend to crystallise. r²SCAN relaxed the cells to zero pressure, though a cube keeps a shear stress of about 1 GPa, and aged them: it put a vacancy (neutral, and +2) or a proton at each O, or a hydride beside each metal atom, relaxed, undid that and relaxed again, and kept any form that was over 0.04 eV lower with no O–O or metal–metal bond. A wider search can still find lower ones. A sputtered or ALD film isn't made so, and its structure may differ.", "known_errors": "Against PySCF's r²SCAN with all electrons in 11 small molecules, the gradients at In, Ga and Zn were on average 10 to 12% too small with the usual potentials, and 2 to 4% with semicore ones, which free the next s and p shells. With either they were about 4% too small at O, and 3% too large at H. In four cells of amorphous InGaZnO₄, semicore potentials raised In's by 10%, Ga's by 9% and Zn's by 4%. No value here is corrected for that. In five defects' cells with the usual potentials, a cutoff of 600 eV or four k-points moved an element's in r²SCAN by under 1% on average. No larger cell was tried, and no second code has repeated a film.", "lab_check": "Against seven measured couplings of Zn, Ga and O in crystalline oxides and hydroxides, r²SCAN's median miss was 20%, which misses our bar of 15%, LAK's 20% and HSE06's 18%. r²SCAN's were 20 to 26% too small at three Ga, 43% at the one Zn, and up to 17% too large at three O. With semicore potentials, which we tried afterwards, its median miss was 18%. We found none at In or H, or in a film.", "series": "Quadrupole couplings: single H atoms in oxygen vacancies in amorphous In–Ga–Zn oxide (In:Ga:Zn = 1:1:2)", "cell": {"name": "cell 3, site 122", "atoms_with_no_defect": "In18 Ga18 Zn36 O90", "side_Å": 12.61, "film's_density_g/cm³": 5.67}, "charge": "+1", "hydrogen_is": "H on metal", "metals_about_the_vacant_site_in_the_perfect_film": "InGaZn2", "atoms_within_4_Å_of_the_defect_or_described_below,_by_their_numbers_in_this_cell,_xyz_in_Å": "the vacant site: -0.23 0.49 -0.21; H 161: 0.00 0.00 0.00; Zn 51: -0.78 1.70 0.66; In 15: -1.51 -1.04 -0.21; O 154: -0.58 2.46 -1.32; O 138: -2.40 0.50 0.93; Ga 31: -0.83 1.02 -2.57; O 72: 0.95 1.90 1.57; O 149: -1.14 -1.09 -2.32; O 140: 2.67 0.38 -0.68; Zn 55: 2.26 -1.47 -0.97; O 81: -1.06 -2.54 1.17; O 112: 0.84 0.47 -3.14; O 94: -2.73 1.05 -2.02; Zn 62: 2.42 2.14 0.18; O 73: 1.94 -2.46 0.96; Ga 18: 0.50 -2.45 2.17; Zn 54: 0.67 0.84 3.21; O 88: -2.02 3.21 1.05; Zn 46: 2.39 1.37 -2.48; In 2: -2.66 3.11 -1.15; O 146: 0.46 -1.18 3.52; O 155: 1.53 -3.08 -1.75; O 132: -3.56 -1.44 -0.94; Zn 60: 0.66 4.06 -1.52; O 90: -1.33 0.99 3.57", "about_this_form": ["The film doesn't go back once this defect is undone, so its changes include a lasting rearrangement."], "nuclei": [{"nucleus": "²H of atom 161", "is": "an H on metal", "neighbours_(and_how_many_O_each_metal_has)": "In at 1.85 Å (4 O), Zn at 1.98 Å (4 O); nearest O at 2.62 and 2.64 Å", "C_Q_MHz": {"r²SCAN": 0.034, "LAK": 0.035, "HSE06": 0.034}, "η": {"r²SCAN": 0.54, "LAK": 0.53, "HSE06": 0.59}}, {"nucleus": "¹⁷O of atom 154", "is": "the most changed O within 4 Å", "neighbours_(and_how_many_O_each_metal_has)": "Ga at 1.92 Å (5 O), Zn at 2.04 Å (4 O), Zn at 2.14 Å (4 O), In at 2.19 Å (6 O)", "from_the_defect_Å": 2.29, "in_the_perfect_film": "Ga at 1.91 Å (5 O), Zn at 1.92 Å (4 O), In at 2.09 Å (6 O), Zn at 2.43 Å (5 O)", "moved_from_there_Å": 0.68, "in_the_perfect_film_in_r²SCAN": {"C_Q_MHz": 3.58, "η": 0.21}, "C_Q_MHz": {"r²SCAN": -1.87, "LAK": -1.81, "HSE06": -1.94}, "η": {"r²SCAN": 0.27, "LAK": 0.27, "HSE06": 0.27}}, {"nucleus": "¹¹⁵In of atom 15", "is": "the nearest metal to an H on metal", "neighbours": "O at 2.09, 2.12, 2.14 and 2.20 Å; H at 1.85 Å; nearest metal Zn at 2.97 Å", "from_the_defect_Å": 1.85, "in_the_perfect_film": "O at 2.08, 2.11, 2.12, 2.12 and 2.16 Å; nearest metal Ga at 2.94 Å", "moved_from_there_Å": 0.18, "in_the_perfect_film_in_r²SCAN": {"C_Q_MHz": 108, "η": 0.71}, "C_Q_MHz": {"r²SCAN": 147, "LAK": 147, "HSE06": 154}, "η": {"r²SCAN": 0.58, "LAK": 0.61, "HSE06": 0.61}}], "other_atoms_within_4_Å": {"columns": "the atom (and its neighbours), its distance from the defect in Å, C_Q in MHz in the perfect film in r²SCAN, the same here in r²SCAN, LAK and HSE06, and η here in r²SCAN", "rows": ["Zn 51 (4 O and 1 H, was 4 O) 1.59 29.5 16.3 16.8 16.8 0.95", "O 138 (In2GaZn) 2.45 -2.76 -2.89 -2.76 -3.04 0.41", "Ga 31 (5 O) 2.49 -19.9 -27.0 -27.2 -28.2 0.54", "O 72 (Zn4) 2.56 -2.62 -1.90 -1.82 -1.94 0.75", "O 149 (In2GaZn) 2.78 3.26 3.79 3.68 3.90 0.66", "O 140 (GaZn3) 2.78 -1.15 2.53 2.38 2.64 0.73", "Zn 55 (4 O) 2.87 -32.2 -34.6 -34.8 -36.5 0.26", "O 81 (In2Ga) 2.99 5.33 4.91 4.49 5.19 0.54", "O 112 (GaZn2) 3.12 6.21 6.00 5.69 6.15 0.14", "O 94 (In2GaZn) 3.14 3.90 -3.58 -3.50 -3.68 0.87", "Zn 62 (4 O) 3.15 -23.7 -11.4 -11.8 -11.8 0.76", "O 73 (InGaZn2, was GaZn3) 3.28 3.08 -2.88 -2.74 -3.00 0.65", "Ga 18 (4 O) 3.32 -11.4 11.7 11.8 12.2 0.80", "Zn 54 (4 O) 3.39 26.1 25.1 25.7 25.5 0.10", "O 88 (InZn3) 3.50 -1.18 -1.48 -1.36 -1.48 0.82", "Zn 46 (4 O) 3.58 -15.1 16.9 17.4 17.4 0.62", "In 2 (6 O) 3.70 -204 98 98 103 0.29", "O 146 (GaZn3) 3.74 -4.27 -4.15 -3.92 -4.36 0.26", "O 155 (In2Zn) 3.86 4.74 4.33 4.06 4.51 0.17", "O 132 (In2Zn2) 3.91 -2.19 -1.97 -1.89 -2.02 0.63", "Zn 60 (4 O) 3.91 -16.8 -12.4 -12.6 -12.9 0.31", "O 90 (InGaZn2) 3.93 1.68 2.52 2.38 2.66 0.84"]}, "run_times": ["r²SCAN ground state, with core levels and field gradients, in VASP, 2 runs (162 atoms): 491 to 858 s each on 16 vCPUs (AMD EPYC, Intel Xeon).", "LAK ground state, with core levels and field gradients, in VASP (162 atoms): 813 s on 16 vCPUs (AMD EPYC).", "HSE06 ground state, with core levels and field gradients, in VASP (162 atoms): 3,897 s on 16 vCPUs (AMD EPYC)."]}